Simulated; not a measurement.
{"formula": "KSnO2", "space_group": "P-1", "property": "effective masses", "method": {"name": "r²SCAN without spin–orbit coupling or phonons, as the bare bands' conductivity masses, averaged over each edge's carriers at 300 K", "program": "The DFT code and BoltzTraP2 26.3.1", "known_error": "In our tests against HSE06 with spin–orbit coupling, r²SCAN's mean masses were 8% off for the electrons of 12 semiconductors and 13% off for the holes of nine, which were mostly too light."}, "notes": ["A carrier's mass is the harmonic mean over directions.", "The distance to the next band is the least at one k-point, among the states within 0.1 eV of the edge.", "Coordinates of k are in the reciprocal axes of the conventional cell.", "The remaining notes are on the crystal's structure and ground state.", "The gap in r²SCAN is typically 20 to 30% too narrow, by our tests."], "values": {"electron_mass_mₑ": 0.7, "electron_masses_by_direction_mₑ": {"at 21° from the normal to the bc plane": 0.46, "at 17° from b": 0.7, "at 16° from the normal to the ab plane": 1.5}, "electron_density_of_states_mass_mₑ": 0.75, "effective_density_of_conduction_states_at_300_K_per_cm3": 1.6e+19, "conduction_bottom_at": "zone-boundary point k = (0, 0.5, 0)", "distance_to_the_next_conduction_band_eV": 0.24, "hole_mass_mₑ": 2.4, "hole_masses_by_direction_mₑ": {"at 13° from the normal to the ac plane": 1.3, "at 13° from [101]": 2.3, "at 9° from [10−1]": 30}, "hole_density_of_states_mass_mₑ": 3.8, "effective_density_of_valence_states_at_300_K_per_cm3": 1.9e+20, "valence_top_at": "zone-boundary point k = (0, 0.5, −0.5)", "distance_to_the_next_valence_band_eV": 0.28}, "structure": {"cell": {"a": 6.613, "b": 6.667, "c": 7.408, "alpha": 96.63, "beta": 115.55, "gamma": 101.63}, "sites": [["K", "2i", 0.2273, 0.0191, 0.2356], ["K", "2i", 0.258, 0.554, 0.5145], ["Sn", "2i", 0.2385, 0.509, 0.0006], ["Sn", "2i", 0.2935, 0.1105, 0.7617], ["O", "2i", 0.0169, 0.3309, 0.0911], ["O", "2i", 0.0887, 0.3106, 0.7173], ["O", "2i", 0.4533, 0.7073, 0.2888], ["O", "2i", 0.4806, 0.3092, 0.0585]], "relaxed_in": "r²SCAN", "starting_structure": "a calculated one from the Materials Project"}, "ground_state": {"method": "r²SCAN", "program": "dft", "energy_above_hull_meV_per_atom": 26, "magnetic_order": "none"}, "run_times": {"this_property": ["r²SCAN single point with band energies, 5 runs (16 atoms, 36 k-points): from 10 s (bands at 91 k-points) to 27 s (bands at 320 k-points) on 16 vCPUs, summing to 86 s.", "BoltzTraP2, band interpolation and Boltzmann transport (16 atoms, 4 bands, 595 irreducible k-points): 6 s on 4 vCPUs (Intel Xeon).", "Together these used 23 vCPU-minutes."]}}